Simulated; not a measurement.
{"formula": "CrTe2", "space_group": "P-3m1", "property": "formation and cohesive energy", "units": {"formation energy": "eV per atom", "cohesive energy": "eV per atom"}, "notes": ["These energies are for 0 K, without zero-point motion, and without spin–orbit coupling unless their method names it.", "The starting structure is a calculated one from the Materials Project, with 3 atoms in the primitive cell.", "The ground states with a U are in PBE+U (U = 2.8 eV on Cr).", "Each ground state has the lowest of a few collinear magnetic orders, which needn't be the real crystal's.", "A method without structure_from relaxed the crystal itself. Its time sums all of its runs on this crystal, with any search of magnetic orders. A method with structure_from starts from that ground state, whose runs its time leaves out, and so does one with relaxed_again_from, which then relaxes the crystal by its own method. Runs on elements and free atoms, which many crystals share, are mostly left out too. Machines differ, so like runs' times can differ severalfold. K-points are counted before symmetry."], "notes_on_several_methods": [{"methods": ["LDA", "AM05", "BLYP", "PBE", "PBEsol", "revPBE", "RPBE", "BEEF-vdW", "optB86b-vdW", "optB88-vdW", "PBE+D3", "rev-vdW-DF2", "revPBE+D3", "rVV10", "vdW-DF-cx", "vdW-DF2", "vdW-DF3-opt2", "LAK", "MS2", "revTPSS", "r²SCAN", "r²SCAN+D3", "r²SCAN+D4", "r²SCAN+rVV10", "SCAN", "r²SCAN+rVV10, corrected for spin–orbit coupling", "r²SCAN, corrected for spin–orbit coupling"], "note": "The ground state's runs didn't search the filling of the open d or f shell, so a state of lower energy, perhaps with a gap, may have been missed."}], "caution": "Some of these results are doubtful; see the notes after them.", "calculated": {"the local density approximation": [{"method": "LDA", "program": "our DFT code", "notes": ["Its PAW files were made for PBE, and in tests two programs' LDA formation energies typically differed by 0.01 eV per atom, and by 0.02 in oxides."], "values": {"formation energy": -0.081}, "magnetic_order": "ferromagnetic", "vCPU_hours": 0.99, "longest_run": "Our DFT code, LDA relaxation (12 atoms, 336 k-points, spin-polarised, 2 steps): 59 s on 16 vCPUs (Intel Xeon)"}], "GGAs": [{"method": "AM05", "program": "VASP 6.6.1", "values": {"formation energy": -0.116}, "magnetic_order": "ferromagnetic, undecided"}, {"method": "BLYP", "program": "our DFT code", "values": {"formation energy": -0.185}, "magnetic_order": "ferromagnetic", "vCPU_hours": 0.58, "longest_run": "Our DFT code, BLYP relaxation (3 atoms, 2,890 k-points, spin-polarised, 6 steps): 55 s on 16 vCPUs (Intel Xeon)"}, {"method": "PBE", "program": "our DFT code", "values": {"formation energy": -0.186}, "magnetic_order": "ferromagnetic", "vCPU_hours": 0.54, "longest_run": "Our DFT code, PBE relaxation (6 atoms, 512 k-points, spin-polarised, 6 steps): 24 s on 16 vCPUs (AMD EPYC)"}, {"method": "PBEsol", "program": "our DFT code", "values": {"formation energy": -0.148}, "magnetic_order": "ferromagnetic", "vCPU_hours": 0.61, "longest_run": "Our DFT code, PBEsol relaxation (12 atoms, 900 k-points, spin-polarised, 4 steps): 33 s on 16 vCPUs (AMD EPYC)"}, {"method": "revPBE", "program": "our DFT code", "caution": "Some of these results are doubtful; see the notes after them.", "values": {"formation energy": -0.225}, "magnetic_order": "antiferromagnetic", "vCPU_hours": 1.1, "longest_run": "Our DFT code, revPBE single point (12 atoms, 144 k-points, spin-polarised, light settings): 29 s on 16 vCPUs (Intel Xeon)", "notes_on_the_results": {"notes": ["Its relaxed structure has space group C2/m.", "Its layers, chains or molecules are all but unbound in this functional, so its volume probably depends on where the relaxation stopped."]}}, {"method": "RPBE", "program": "our DFT code", "caution": "Some of these results are doubtful; see the notes after them.", "values": {"formation energy": -0.22}, "magnetic_order": "antiferromagnetic", "vCPU_hours": 0.84, "longest_run": "Our DFT code, RPBE relaxation (6 atoms, 480 k-points, spin-polarised, 5 steps): 27 s on 16 vCPUs (Intel Xeon)", "notes_on_the_results": {"notes": ["Its relaxed structure has space group C2/m.", "Its layers, chains or molecules are all but unbound in this functional, so its volume probably depends on where the relaxation stopped."]}}], "GGAs with dispersion forces": [{"method": "BEEF-vdW", "program": "VASP 6.6.1", "values": {"formation energy": -0.212}, "magnetic_order": "ferromagnetic"}, {"method": "optB86b-vdW", "program": "VASP 6.6.1", "values": {"formation energy": -0.172}, "magnetic_order": "ferromagnetic"}, {"method": "optB88-vdW", "program": "VASP 6.6.1", "values": {"formation energy": -0.193}, "magnetic_order": "ferromagnetic"}, {"method": "PBE+D3", "program": "our DFT code", "caution": "Some of these results are doubtful; see the notes after them.", "values": {"formation energy": -0.252}, "magnetic_order": "ferromagnetic", "vCPU_hours": 0.79, "longest_run": "Our DFT code, PBE+D3 relaxation (12 atoms, 900 k-points, spin-polarised, 4 steps): 89 s on 16 vCPUs (Intel Xeon)"}, {"method": "rev-vdW-DF2", "program": "VASP 6.6.1", "values": {"formation energy": -0.169}, "magnetic_order": "ferromagnetic"}, {"method": "revPBE+D3", "program": "our DFT code", "caution": "Some of these results are doubtful; see the notes after them.", "values": {"formation energy": -0.342}, "magnetic_order": "ferromagnetic", "vCPU_hours": 0.64, "longest_run": "Our DFT code, revPBE+D3 relaxation (12 atoms, 320 k-points, spin-polarised, 3 steps): 36 s on 16 vCPUs (Intel Xeon)"}, {"method": "rVV10", "program": "VASP 6.6.1", "values": {"formation energy": -0.123}, "magnetic_order": "ferromagnetic"}, {"method": "vdW-DF-cx", "program": "VASP 6.6.1", "values": {"formation energy": -0.165}, "magnetic_order": "ferromagnetic, undecided"}, {"method": "vdW-DF2", "program": "VASP 6.6.1", "values": {"formation energy": -0.18}, "magnetic_order": "ferromagnetic"}, {"method": "vdW-DF3-opt2", "program": "VASP 6.6.1", "values": {"formation energy": -0.165}, "magnetic_order": "ferromagnetic"}], "meta-GGAs": [{"method": "LAK", "program": "VASP 6.6.1", "values": {"formation energy": -0.264}, "magnetic_order": "antiferromagnetic"}, {"method": "MS2", "program": "VASP 6.6.1", "notes": ["In our tests on magnetic metals, MS2's runs in VASP on one structure settled in states up to 0.17 eV per atom apart."], "values": {"formation energy": -0.301}, "magnetic_order": "ferromagnetic"}, {"method": "revTPSS", "program": "VASP 6.6.1", "notes": ["In our tests this functional took one or more elements, which it isn't run on, to energies that seem too low by over 0.1 eV per atom. A compound could do the same."], "values": {"formation energy": -0.217}, "magnetic_order": "ferromagnetic, undecided"}, {"method": "r²SCAN", "program": "our DFT code", "values": {"formation energy": -0.362, "cohesive energy": 3.04}, "magnetic_order": "ferromagnetic, undecided", "vCPU_hours": 0.57, "longest_run": "Our DFT code, r²SCAN relaxation (6 atoms, 1,734 k-points, spin-polarised, 6 steps): 29 s on 16 vCPUs (AMD EPYC)"}, {"method": "r²SCAN", "program": "VASP 6.6.1", "values": {"formation energy": -0.368, "cohesive energy": 3.03}, "magnetic_order": "ferromagnetic, undecided"}, {"method": "r²SCAN+D3", "program": "our DFT code", "caution": "Some of these results are doubtful; see the notes after them.", "values": {"formation energy": -0.396}, "magnetic_order": "ferromagnetic, undecided", "vCPU_hours": 0.54, "longest_run": "Our DFT code, r²SCAN+D3 relaxation (6 atoms, 1,734 k-points, spin-polarised, 5 steps): 22 s on 16 vCPUs (AMD EPYC)"}, {"method": "r²SCAN+D4", "program": "our DFT code", "values": {"formation energy": -0.386}, "magnetic_order": "ferromagnetic, undecided", "vCPU_hours": 0.59, "longest_run": "Our DFT code, r²SCAN+D4 single point (12 atoms, 144 k-points, spin-polarised, light settings): 32 s on 16 vCPUs (Intel Xeon)"}, {"method": "r²SCAN+rVV10", "program": "our DFT code", "values": {"formation energy": -0.365, "cohesive energy": 3.28}, "magnetic_order": "ferromagnetic, undecided", "vCPU_hours": 0.33, "H100_GPU_hours": 0.0024, "longest_run": "Our DFT code, r²SCAN+rVV10 relaxation (3 atoms, 3,468 k-points, spin-polarised, 4 steps): 46 s on 4 vCPUs (Intel Xeon 6975P-C)"}, {"method": "SCAN", "program": "VASP 6.6.1", "values": {"formation energy": -0.319}, "magnetic_order": "ferromagnetic, undecided"}, {"method": "r²SCAN+rVV10, corrected for spin–orbit coupling", "program": "our DFT code", "structure_from": "r²SCAN+rVV10", "spin_orbit_shift_from": {"formation energy": "r²SCAN+rVV10+SOC in our DFT code"}, "values": {"formation energy": -0.367}, "vCPU_hours": 0.36, "longest_run": "Our DFT code, r²SCAN+rVV10+SOC single point with density of states (3 atoms, 2,250 k-points): 81 s on 16 vCPUs (Intel Xeon)"}, {"method": "r²SCAN, corrected for spin–orbit coupling", "program": "our DFT code", "structure_from": "r²SCAN", "spin_orbit_shift_from": {"formation energy": "r²SCAN+SOC in our DFT code"}, "values": {"formation energy": -0.365}, "vCPU_hours": 0.2, "longest_run": "Our DFT code, r²SCAN+SOC single point with density of states (3 atoms, 2,025 k-points): 45 s on 16 vCPUs (AMD EPYC)"}], "functionals with a Hubbard U": [{"method": "PBE+U", "program": "our DFT code", "is_fitted_to_such_measurements": true, "notes": ["The reference energies of O₂, F₂, Cl₂ and each metal with a U, and most values of U, were fitted to measured formation enthalpies, which may have included this crystal's."], "values": {"formation energy": -0.237}, "magnetic_order": "antiferromagnetic", "vCPU_hours": 0.57, "longest_run": "Our DFT code, PBE+U relaxation (6 atoms, 576 k-points, spin-polarised, 6 steps): 18 s on 16 vCPUs (AMD EPYC)"}], "hybrid functionals": [{"method": "B3LYP", "program": "our DFT code", "values": {"formation energy": -0.312}, "magnetic_order": "antiferromagnetic, undecided", "vCPU_hours": 8.2, "longest_run": "Our DFT code, B3LYP relaxation (6 atoms, 192 k-points, spin-polarised, 7 steps): 9.4 min on 16 vCPUs (AMD EPYC)"}, {"method": "HSE06+D3", "program": "our DFT code", "caution": "Some of these results are doubtful; see the notes after them.", "values": {"formation energy": -0.479}, "magnetic_order": "antiferromagnetic, undecided", "vCPU_hours": 7.2, "H100_GPU_hours": 0.0024, "longest_run": "Our DFT code, HSE06+D3 relaxation (6 atoms, 192 k-points, spin-polarised, 7 steps): 9.9 min on 16 vCPUs (AMD EPYC)"}, {"method": "HSEsol", "program": "our DFT code", "values": {"formation energy": -0.369}, "magnetic_order": "antiferromagnetic, undecided", "vCPU_hours": 10.0, "longest_run": "Our DFT code, HSEsol relaxation (3 atoms, 384 k-points, spin-polarised, 8 steps): 15 min on 16 vCPUs (Intel Xeon)"}, {"method": "PBE0", "program": "our DFT code", "values": {"formation energy": -0.345}, "magnetic_order": "antiferromagnetic, undecided", "vCPU_hours": 7.1, "longest_run": "Our DFT code, PBE0 relaxation (6 atoms, 192 k-points, spin-polarised, 6 steps): 8.2 min on 16 vCPUs (AMD EPYC)"}, {"method": "r²SCAN0", "program": "our DFT code", "values": {"formation energy": -0.394}, "magnetic_order": "antiferromagnetic, undecided", "vCPU_hours": 6.4, "longest_run": "Our DFT code, r²SCAN0 relaxation (6 atoms, 192 k-points, spin-polarised, 5 steps): 7.4 min on 16 vCPUs (AMD EPYC)"}, {"method": "r²SCANh", "program": "our DFT code", "values": {"formation energy": -0.388}, "magnetic_order": "antiferromagnetic, undecided", "vCPU_hours": 4.9, "longest_run": "Our DFT code, r²SCANh relaxation (6 atoms, 192 k-points, spin-polarised, 5 steps): 5.4 min on 16 vCPUs (AMD EPYC)"}]}, "without_a_value": [{"methods": ["OFR2 in VASP"], "why": "It gave no result. The electrons did not reach self-consistency."}], "notes_on_the_results": {"notes_on_several_methods": [{"methods": ["PBE+D3", "revPBE+D3", "r²SCAN+D3", "HSE06+D3"], "note": "D3's coefficients change steeply with this crystal's size, which may have given it a false cell, energy, modulus or magnetic order."}]}}